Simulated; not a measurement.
{"formula": "TiTe5", "space_group": "Cmcm", "property": "relaxed structure and formation energy", "method": {"name": "r²SCAN+rVV10", "program": "dft", "known_error": "On layered crystals in our tests, it missed measured formation enthalpies by 0.08 eV per atom and volumes by 1.9% on average. Its competing phases and elements may have used one too. Put on one zero, their energies agreed within 0.13 meV per atom in nine of ten, but about one magnetic run in fifty ended in another state."}, "notes": ["A learned potential took the relaxation's first steps, and DFT finished it. No distortion of lower symmetry was looked for, except any that an order of spins or orbitals brings, so the crystal may be unstable against one.", "The values with spin–orbit coupling rest on a further run, with no atom moved. All the others leave it out.", "The hull is built from a list of measured and predicted phases of these elements, in the same method. Most of those were relaxed by a learned potential and then loosely by DFT, which in a few left the potential's cell as it was.", "In our tests the cohesive energies of 22 transition metals missed by 0.4 eV per atom on average, and a compound carries its elements' errors in proportion.", "A label such as Te1 counts that element's sites, in the structure's order.", "The formation energy is relative to ω-Ti (lower in r²SCAN+rVV10 than its usual form) and trigonal Te.", "Our list of phases has no other structure of this formula, so none was compared."], "caution": "Some of these results are doubtful; see the notes after them.", "values": {"formation_energy_eV_per_atom": -0.41, "energy_above_hull_meV_per_atom": 5, "cohesive_energy_eV_per_atom": 3.32, "band_gap_eV": 0.0, "states_at_fermi_level_per_eV_per_atom": 0.11, "unenhanced_sommerfeld_coefficient_mJ_per_K2_per_mol_of_atoms": 0.27, "density_g_per_cm3": 5.94, "volume_Å3_per_atom": 31.94, "magnetic_order": "none", "formation_energy_with_spin_orbit_eV_per_atom": -0.405, "band_gap_with_spin_orbit_eV": 0.0, "states_at_fermi_level_with_spin_orbit_per_eV_per_atom": 0.1, "dimensions_of_bonding": 2, "is_polar": false, "nearest_neighbours_Å": {"Te–Te": 2.71, "Ti–Te": 2.87}, "neighbours": {"Ti": "8 Te (4 at 2.87 and 4 at 2.89 Å)", "Te1": "2 Ti at 2.89 Å (85° apart) and 4 Te at 3.21 Å", "Te2": "1 Ti at 2.89 Å and 4 Te (2 at 2.93 and 2 at 3.21 Å)", "Te3": "1 Te at 2.71 Å and 2 Ti at 2.87 Å"}, "shortest_distances_of_other_pairs_Å": {"Ti–Ti": 3.9}, "lowest_mixture_of_other_formulas": [{"formula": "TiTe2", "space_group": "P-3m1", "share_of_atoms": 0.5, "formation_energy_eV_per_atom": -0.83, "structure_is_from": "the Materials Project"}, {"formula": "Te", "share_of_atoms": 0.5}], "energy_above_that_mixture_meV_per_atom": 5}, "structure": {"cell": {"a": 3.903, "b": 14.422, "c": 13.619}, "sites": [["Ti", "4c", 0, 0.1863, 0.25], ["Te", "4c", 0, 0.8339, 0.25], ["Te", "8f", 0, 0.2901, 0.0683], ["Te", "8f", 0, 0.4247, 0.6504]], "relaxed_in": "r²SCAN+rVV10", "before_relaxation": {"source": "a calculated one, made by putting other elements into a structure from the Materials Project or the Crystallography Open Database and relaxing it with the learned potential PET-OMat", "space_group": "Cmcm", "cell": {"a": 3.937, "b": 15.357, "c": 13.654}, "sites": [["Ti", "4c", 0, 0.1889, 0.25], ["Te", "4c", 0, 0.8287, 0.25], ["Te", "8f", 0, 0.2881, 0.0686], ["Te", "8f", 0, 0.4166, 0.6502]]}}, "notes_on_the_results": {"notes": ["The states at the Fermi level are averaged over about 0.1 eV. Its bands overlap so little that this average may be what gives it most of them, so they and the Sommerfeld coefficient are only rough.", "Through its 8 Te, Ti shares faces with 2 Ti.", "The strongest bonds, judged by their lengths, form layers, and the shortest contact between those is Te–Te at 4.22 Å.", "No lower state came from starting with parallel spins.", "It has no gap, as the valence and conduction bands overlap, by at least 0.16 eV.", "With spin–orbit coupling it has no gap, as the valence and conduction bands overlap by at least 0.05 eV. Without it there is none, as they overlap by at least 0.16 eV. The two overlaps come from different k-points, so a change in them needn't all be the coupling's.", "Its bands, in r²SCAN+rVV10, touch or overlap only slightly, and that functional can close a real gap."]}, "run_times": {"relaxation_and_ground_state": ["The learned potential PET-MAD, first guess at the structure, which DFT may not use (12 atoms): 12 s on 4 vCPUs (AMD EPYC).", "r²SCAN+rVV10 single point, 4 runs (12 atoms): from 12 s (96 k-points, light settings) to 28 s (96 k-points, spin-polarised, light settings) on 4 vCPUs, summing to 83 s.", "r²SCAN+rVV10 relaxation, 2 runs (12 atoms): 47 s (96 k-points, 10 steps) and 58 s (240 k-points, 6 steps) on 4 vCPUs.", "r²SCAN+rVV10 single point with band energies, 4 runs (12 atoms, 180 k-points): from 15 s (bands at 54 k-points) to 39 s (bands at 372 k-points) on 16 vCPUs (AMD EPYC), summing to 92 s.", "r²SCAN+rVV10 single point with density of states (12 atoms, 80 k-points, 640-point k-mesh for the density of states): 11 s on 16 vCPUs (AMD EPYC).", "r²SCAN+rVV10+SOC single point with density of states (12 atoms, 80 k-points, 640-point k-mesh for the density of states): 75 s on 16 vCPUs (AMD EPYC).", "r²SCAN+rVV10+SOC single point with band energies (12 atoms, 80 k-points, bands at 13 k-points): 29 s on 16 vCPUs (AMD EPYC).", "Together these used 69 vCPU-minutes."]}}